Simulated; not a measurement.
{"formula": "C3H5N2NaO4S", "space_group": "P2_1/c", "property": "band gap", "method": {"name": "HSE06, without phonons or spin–orbit coupling, but for the values that name the coupling", "program": "dft"}, "notes": ["HSE06's band edges were sought on its k-mesh, at points where the ground state's bands lie at or near their edges, and where its own levels pointed to a narrower gap. So a place that symmetry doesn't fix is usually taken from those bands, and is only rough.", "Coordinates of k are in the reciprocal axes of the conventional cell."], "structure": {"cell": {"a": 10.268, "b": 6.893, "c": 10.064, "beta": 116.43}, "sites": [["Na", "4e", 0.0058, 0.0168, 0.2644], ["C", "4e", 0.3527, 0.7038, 0.5949], ["C", "4e", 0.4107, 0.7156, 0.0045], ["C", "4e", 0.466, 0.6005, 0.7027], ["O", "4e", 0.0832, 0.7481, 0.9219], ["O", "4e", 0.1528, 0.5483, 0.643], ["O", "4e", 0.1584, 0.2266, 0.9183], ["O", "4e", 0.176, 0.6013, 0.1656], ["N", "4e", 0.4193, 0.125, 0.8251], ["N", "4e", 0.4498, 0.2356, 0.946], ["H", "4e", 0.1517, 0.1721, 1.0041], ["H", "4e", 0.2627, 0.2403, 0.9484], ["H", "4e", 0.3207, 0.0565, 0.7706], ["H", "4e", 0.3556, 0.6254, 0.9079], ["H", "4e", 0.4714, 0.512, 0.793], ["S", "4e", 0.178, 0.7274, 0.58]], "relaxed_in": "r²SCAN+rVV10", "starting_structure": "a measured one from the Crystallography Open Database"}, "values": {"band_gap_eV": 6.27, "gap_type": "indirect, but nearly direct", "valence_top_at": "near k = (0, 0.33, 0)", "conduction_bottom_at": "zone-boundary point k = (0, 0.5, 0.5)", "least_direct_gap_eV": 6.3, "least_direct_gap_at": "near k = (0.5, 0.4, 0)", "band_gap_with_spin_orbit_eV": 6.27}, "ground_state": {"method": "r²SCAN+rVV10", "program": "dft", "energy_above_hull_meV_per_atom": 185, "band_gap_eV": 5.26, "magnetic_order": "none"}, "notes_on_the_results": {"notes": ["Spin–orbit coupling doesn't change the gap in r²SCAN on this structure, and so is taken not to change HSE06's.", "The remaining notes are on the crystal's structure and ground state.", "Its volume ends 5% smaller than in the measured structure from which it began. The calculation leaves out thermal and zero-point expansion."], "on_the_method": {"known_error": "In our tests on 19 crystals other than halides to which it gave over 6 eV, HSE06 missed the measured gap, mostly an edge of absorption, by 0.65 eV on average, and was usually too narrow."}}, "run_times": {"this_property": ["HSE06 single point with band energies (64 atoms, 12 k-points, bands at 10 k-points): 53 s on 16 vCPUs (AMD EPYC).", "r²SCAN single point, 2 runs (64 atoms): 9 s (16 k-points) and 18 s (72 k-points) on 16 vCPUs (AMD EPYC).", "r²SCAN single point with band energies, 2 runs (64 atoms, 16 k-points): 24 s (bands at 48 k-points) and 31 s (bands at 67 k-points) on 16 vCPUs (AMD EPYC).", "r²SCAN+SOC single point with band energies (64 atoms, 16 k-points, with a search for the band edges over many further k-points): 35 s on 16 vCPUs (AMD EPYC).", "Together these used 45 vCPU-minutes.", "Of these, the runs added for a study of the band edges with spin–orbit coupling (methods run: r²SCAN, r²SCAN+SOC) used 31 vCPU-minutes.", "A calculation may also rest on runs that weren't added for it."]}}